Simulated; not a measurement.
{"formula": "CaIn2As2", "space_group": "P6_3/mmc", "property": "dielectric response", "method": {"name": "r²SCAN perturbation theory for the field, and r²SCAN+rVV10 finite displacements for the vibrations, at 0 K", "program": "dft", "known_error": "In our tests against measurements, in r²SCAN, electronic permittivities of main-group and closed-shell compounds were typically 4% too high (65 crystals), and static ones under 20 were 4% off (85, mostly measured at room temperature)."}, "notes": ["In our tests on crystals that have gaps under 1.5 eV and no Pb or Bi, the electronic permittivity was up to 40% off.", "The indices and the reflectance, at normal incidence, hold well below the gap and above the vibrations, and the polarisability is by Clausius and Mossotti's relation. A single permittivity is a mean over directions, and the single index and the reflectance follow from the mean electronic permittivity. The principal indices are listed lowest first, and the birefringence is their spread.", "Tensors have x along a and y in the plane of a and b, and a Born tensor is that of the atom at its site's listed position, with a row for each direction of the field.", "The listed frequencies are harmonic, at Γ and transverse, with each degenerate set given once. Stability away from Γ wasn't calculated."], "caution": "Some of these results are doubtful; see the notes after them.", "structure": {"cell": {"a": 4.154, "c": 17.7}, "sites": [["Ca", "2a", 0, 0, 0], ["In", "4f", "1/3", "2/3", 0.1714], ["As", "4f", "1/3", "2/3", 0.6024]], "relaxed_in": "r²SCAN+rVV10", "starting_structure": "a calculated one, made by putting other elements into a structure from the Materials Project or the Crystallography Open Database and relaxing it with the learned potential PET-OMat"}, "values": {"static_permittivity": 18.5, "electronic_permittivity": 11.7, "ionic_permittivity": 6.77, "refractive_index": 3.42, "principal_refractive_indices": [3.33, 3.33, 3.607], "birefringence": 0.277, "reflectance_below_the_gap": 0.3, "electronic_polarisability_Å3_per_formula_unit": 24.7, "static_permittivity_tensor": [[16.9, 0, 0], [0, 16.9, 0], [0, 0, 21.7]], "electronic_permittivity_tensor": [[11.1, 0, 0], [0, 11.1, 0], [0, 0, 13.0]], "born_charges_e": [{"site": "Ca", "mean": 2.83, "tensor": [[2.37, 0, 0], [0, 2.37, 0], [0, 0, 3.76]]}, {"site": "In", "mean": 2.03, "tensor": [[2.31, 0, 0], [0, 2.31, 0], [0, 0, 1.47]]}, {"site": "As", "mean": -3.45, "tensor": [[-3.49, 0, 0], [0, -3.49, 0], [0, 0, -3.36]]}], "infrared_active_frequencies_cm-1": [132, 160, 189, 197], "permittivity_that_each_adds": [0.01, 1.97, 3.87, 0.92], "other_optical_frequencies_cm-1": [34, 50, 58, 69, 97, 130, 133, 178, 182, 187, 190, 213, 216, 233], "highest_polar_longitudinal_frequency_cm-1": 233}, "ground_state": {"method": "r²SCAN+rVV10", "program": "dft", "energy_above_hull_meV_per_atom": 0, "magnetic_order": "none"}, "notes_on_the_results": {"notes": ["The least direct gap is only 0.39 eV in r²SCAN+rVV10, whose gaps are usually too narrow, so the electronic permittivity and the figures that grow with it may be too large. In our tests r²SCAN's ε∞ was 7% above measurement in GaAs, but 29% in Cu₂O, whose band edge has d states.", "Of the 6.77 that the ions add to the mean permittivity, 3.87 comes from the vibration at 189 cm⁻¹ (kinetic energy 60% As, 22% Ca and 18% In), 1.97 from that at 160 cm⁻¹ (64% As and 34% In) and 0.92 from that at 197 cm⁻¹ (88% Ca and 11% In). The polar vibrations' mean frequency, weighted by what each adds and taken over inverse squares, is 180 cm⁻¹.", "The lowest optical vibration's kinetic energy is 57% In, 33% As and 10% Ca, and the highest one's 74% Ca and 25% As.", "The structure's symmetry forbids piezoelectricity.", "The remaining notes are on the crystal's structure and ground state.", "In r²SCAN+rVV10, a gap as narrow as this crystal's is often half the real one, or less."]}, "run_times": {"this_property": ["r²SCAN+rVV10 finite-difference Γ-point phonons with their ground state (10 atoms, 243 k-points): 71 s on 16 vCPUs (Intel Xeon).", "r²SCAN DFPT permittivity and Born charges with their ground state (10 atoms, 243 k-points, further k-points of its own for the field's response): 47 s on 16 vCPUs (Intel Xeon).", "Together these used 31 vCPU-minutes."]}}